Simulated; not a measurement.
{"formula": "Si0.933Ta0.067C", "space_group": "F-43m", "property": "random alloy", "of": {"alloy": "Si1-xTaxC", "x": 0.067}, "method": {"name": "r²SCAN on a special quasirandom cell of 60 atoms, at 0 K and without the entropy of mixing; the gap is HSE06's without spin–orbit coupling, from that cell's highest filled level to its lowest empty one", "program": "The DFT code, and icet 4.0 for the arrangement"}, "notes": ["The gap is that of one small arrangement, whose outermost levels may lie on a few atoms, so it can differ in a larger cell.", "Among measured and predicted phases the hull is of SiC (P6_3mc) and TaC (Fm-3m), and lies 33 meV per atom below the end members in this structure, from which the mixing energy is taken.", "In our tests two codes' mixing energies differed by up to 1.3 meV per atom, which here would be 0.04 eV in the interaction parameter.", "The cell holds only 2 Ta atoms, so it is a rough stand-in for a random alloy.", "The distances are means over each shared site's 4 nearest atoms.", "Our list of phases has no other structure of this formula, so none was compared."], "caution": "Some of these results are doubtful; see the notes after them.", "values": {"band_gap_eV": 0.5, "mixing_energy_meV_per_atom": 83.4, "interaction_parameter_eV_per_shared_site": 2.681, "formation_energy_eV_per_atom": -0.209, "net_spin_moment_μB_per_atom": 0.0, "density_g_per_cm3": 3.94, "volume_Å3_per_atom": 10.59, "volume_above_vegards_law_percent": 0.4, "mean_nearest_neighbour_distances_Å": {"Si–C": 1.89, "Ta–C": 2.06}}, "structure": {"cell": {"a": 4.393}, "sites": [[{"Si": 0.933, "Ta": 0.067}, "4a", 0, 0, 0], ["C", "4c", 0.25, 0.25, 0.25]], "relaxed_in": "r²SCAN", "starting_structure": "one between the relaxed SiC and TaC, both begun in the structure of SiC, which is a measured one from the Crystallography Open Database"}, "ground_state": {"method": "r²SCAN", "program": "dft", "energy_above_hull_meV_per_atom": 116}, "notes_on_the_results": {"notes": ["Neither end member was found to have moments, and the cell was started with parallel spins on Ta. Another cell, which was started without spin, gave a mixing energy of 83.4 meV per atom, at x = 0.0667. No other start was tried, so a lower state may exist.", "The cell ended with next to no moment.", "The structure is the supercell's average, in SiC's symmetry, and the atoms lie up to 0.22 Å from its sites. A learned potential took the relaxation's first steps, and DFT finished it.", "The formation energy is relative to diamond Si, bcc Ta and graphite."], "on_the_method": {"known_error": "In our tests on 27 semiconductors to which it gave under 1 eV, HSE06 missed the measured gap by 0.2 eV on average."}}, "run_times": {"this_property": ["r²SCAN single point, 7 runs (2 atoms): from 5 s (12×12×12 k-mesh, spin-polarised, light settings) to 9 s (432 k-points, spin-polarised) on 4 vCPUs, summing to 47 s.", "r²SCAN single point, 2 runs (60 atoms, 378 k-points): 4.4 to 4.9 min each on 16 vCPUs (AMD EPYC).", "r²SCAN relaxation, 5 runs (2 atoms): from 5 s (432 k-points, 4 steps) to 11 s (20×20×20 k-mesh, 5 steps) on 4 vCPUs, summing to 36 s.", "r²SCAN relaxation, 3 runs (60 atoms, 80 k-points): from 70 s (2 steps) to 4.3 min (spin-polarised, 7 steps) on 16 vCPUs (AMD EPYC), summing to 9.8 min.", "r²SCAN single point with band energies, 5 runs (2 atoms): from 3 s (432 k-points, bands at 4 k-points) to 6 s (12×12×12 k-mesh, bands at 232 k-points) on 4 vCPUs, summing to 25 s.", "r²SCAN single point with band energies, 3 runs (60 atoms, 48 k-points): from 42 s (bands at 15 k-points) to 2.3 min (bands at 156 k-points) on 16 vCPUs (AMD EPYC), summing to 4.4 min.", "The learned potential PET-MAD, first guess at the structure, which DFT may not use (2 atoms): 9 s on 4 vCPUs (Intel Xeon).", "The learned potential PET-OMat, relaxations of the shaken end members, with the choice of their supercell (60 atoms): 15 s on 4 vCPUs (Intel Xeon).", "icet and the learned potential PET-OMat, search for a special quasirandom structure, and its relaxation to start DFT from (60 atoms): 16 s on 4 vCPUs (Intel Xeon).", "r²SCAN relaxation, unconverged (60 atoms, 80 k-points, 6 steps): 2.5 min on 16 vCPUs (AMD EPYC).", "HSE06 single point with band energies, 3 runs (60 atoms, 18 k-points): from 99 s (bands at 6 k-points) to 2.8 min (bands at 14 k-points) on 32 vCPUs (AMD EPYC), summing to 7.2 min.", "Together these used 11 vCPU-hours.", "Its runs, timed or not, include those on its pure end members."]}}